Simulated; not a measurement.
{"formula": "Ga3AsTeSe2", "space_group": "Cm", "property": "band gap under pressure", "method": {"name": "r²SCAN+rVV10, from cells of slightly less and more volume with the shape and atoms relaxed, at 0 K", "program": "dft", "known_error": "In our tests of r²SCAN on nine mostly stiff crystals without moments, the gap's dE/d ln V was on average 1.0 eV from the measured one and its dE/dP 7 meV per GPa, though a soft crystal's error per GPa can be many times that."}, "notes": ["The slopes leave out spin–orbit coupling, which can change them."], "caution": "The crystal's structure or ground state is in some doubt; see the notes after the results.", "structure": {"cell": {"a": 13.237, "b": 3.976, "c": 6.844, "beta": 98.49}, "sites": [["Ga", "2a", 0, 0, 0], ["Ga", "2a", 0.2351, 0, 0.7787], ["Ga", "2a", 0.4878, 0, 0.5057], ["As", "2a", 0.4241, 0, 0.8233], ["Te", "2a", 0.6863, 0, 0.53], ["Se", "2a", 0.1786, 0, 0.0853], ["Se", "2a", 0.9208, 0, 0.3093]], "relaxed_in": "r²SCAN+rVV10", "starting_structure": "a calculated one, made by putting other elements into a structure from the Materials Project or the Crystallography Open Database and relaxing it with the learned potential PET-OMat"}, "values": {"gap_slope_with_pressure_meV_per_GPa": 76.4, "gap_slope_with_log_volume_eV": -3.35, "least_direct_gap_slope_with_log_volume_eV": -3.35, "hydrostatic_bulk_modulus_GPa": 43.8}, "ground_state": {"method": "r²SCAN+rVV10", "program": "dft", "energy_above_hull_meV_per_atom": 27, "band_gap_eV": 0.45, "band_gap_with_spin_orbit_eV": 0.4, "magnetic_order": "none"}, "notes_on_the_results": {"notes": ["With 2% less and more volume (steps of 0.02 in ln V), and the shape and atoms relaxed, the pressure changes by +0.92 and −0.83 GPa, which is a bulk modulus of 43.8 GPa. Each 1% of volume changes a by 0.38%, b by 0.28% and c by 0.30%, and the angles too.", "The r²SCAN+rVV10 gap changes by +67 meV when squeezed and by −67 meV when stretched, so dE/d ln V is −3.35 eV and dE/dP is 76.4 meV per GPa.", "The gap stays direct, so the least direct gap has nearly the same slope.", "The remaining notes are on the crystal's structure and ground state.", "In r²SCAN+rVV10, a gap as narrow as this crystal's is often half the real one, or less."]}, "run_times": {"this_property": ["r²SCAN+rVV10 relaxation in a fixed cell, 7 runs (7 atoms, 240 k-points): from 16 s to 28 s (both of those: 3 steps) on 16 vCPUs, summing to 2.8 min.", "r²SCAN+rVV10 single point with band energies, 3 runs (7 atoms, 128 k-points, bands at 63 k-points): 20 to 22 s each on 4 vCPUs (AMD EPYC), summing to 62 s.", "Together these used 48 vCPU-minutes."]}}